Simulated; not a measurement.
{"formula": "ZnO", "space_group": "P6_3mc", "property": "a dopant's or impurity's charge states, levels and formation energy", "of": {"defect": "Sr on Zn's site"}, "series": ["Guests on Zn's site in ZnO (P6_3mc)", "Sr on Zn's site in different crystals"], "results": {"r²SCAN": {"method": {"name": "r²SCAN supercell at one k-point, searched from several starting structures in PBEsol, corrected for its size, and set against HSE06's band edges, with the energies of the states that are stable or nearly so from a larger supercell of 140 atoms", "program": "VASP 6.6.1 for the supercells and the alignment of the band edges, and our DFT code for the host's permittivities, gap in HSE06 and competing phases, with our own scripts for the search, the relaxations and the size correction", "known_error": "As it's run here, against 16 measured levels of s and p elements on a site (12 in Si or Ge), this method was 0.09 eV off on average, or 7% of the gap (34% at worst), where guessing mid-gap is 31% off. That passed our mark. It gave no value for 2 more. The tests of the method as it's run here weren't blind: the calculation, and our rules for which values count, were refined after results on those cases had been seen, though nothing was fitted to them. Formation energies were checked only for 8 interstitial 3d metals in Si, and were 0.43 eV (16%) from measured ones on average, and mostly too low.", "formation_energies": "They are VASP's, all shifted by under 0.01 eV, which is our DFT code's difference from it on single points at a charge of 0, each with its own elements. That is because VASP's PAW files here are lighter."}, "values": {"host_band_gap_in_HSE06_eV": 2.54, "stable_charges": [0], "transition_levels": [], "formation_energy_with_fermi_level_at_valence_band_top_eV": {"0": 0.96}, "formation_energy_with_fermi_level_in_mid_gap_eV": 0.96, "growth_for_these_energies": {"favours_the_defect": "most", "chemical_potentials_from_elements_at_0_K_eV": {"Sr": -2.72, "Zn": -0.02}, "in_equilibrium_with": ["solid SrZnO₂ from the Materials Project"]}}, "bader_charges": {"method": "Bader's partition of r²SCAN's density in our DFT code, on VASP's structures and spins, in units of e. They are usually much smaller than formal charges.", "by_the_cell's_charge": {"0": {"guest": 1.53, "atom_that_it_replaces": 1.29, "nearest_neighbours": [{"element": "O", "count": 4, "mean_charge": -1.33, "in_the_perfect_crystal": -1.29}]}}}, "second_code": {"method": "Our DFT code repeated the stable states in r²SCAN as single points on VASP's structures and spins, with its own PAW files and its own energies of the elements. It then searched each for a lower electronic state, with the spin free and the atoms held. The structures, the band edges, any change in a larger supercell and any hydrogen-like estimate are taken from the first calculation, so those aren't checked.", "formation_energy_from_the_elements_in_mid_gap": {"VASP_eV": -1.73, "dft_eV": -1.73, "difference_as_percent": -0.1}, "search_by_charge": {"0": "It found no state more than 0.05 eV lower."}}}, "HSE06": {"method": {"name": "HSE06 supercell at one k-point, with the atoms relaxed from where r²SCAN left them after a search in PBEsol, and corrected for its size, with r²SCAN's changes of energy in a larger supercell of 140 atoms", "program": "Our DFT code, after the semilocal runs in VASP 6.6.1, with our own scripts for the search, the relaxations and the size correction", "known_error": "As it's run here, against 18 measured levels of s and p elements on a site (13 in Si or Ge), this method was 0.08 eV off on average, or 9% of the gap (36% at worst), and mostly too high, where guessing mid-gap is 32% off. That passed our mark. The tests of the method as it's run here weren't blind: the calculation, and our rules for which values count, were refined after results on those cases had been seen, though nothing was fitted to them."}, "values": {"host_band_gap_eV": 2.54, "stable_charges": [0], "transition_levels": []}}, "DD-RSH-CAM": {"method": {"name": "DD-RSH-CAM supercell at one k-point, with the atoms relaxed from where r²SCAN left them after a search in PBEsol, and corrected for its size, with r²SCAN's changes of energy in a larger supercell of 140 atoms", "program": "Our DFT code, after the semilocal runs in VASP 6.6.1, with our own scripts for the search, the relaxations and the size correction", "known_error": "As it's run here, against 16 measured levels of s and p elements on a site (13 in Si or Ge), this method was 0.10 eV off on average, or 10% of the gap (42% at worst), and mostly too high, where guessing mid-gap is 31% off. That passed our mark. It gave no value for 2 more. The tests of the method as it's run here weren't blind: the calculation, and our rules for which values count, were refined after results on those cases had been seen, though nothing was fitted to them."}, "values": {"host_band_gap_eV": 3.94, "stable_charges": [2, 0], "further_charges_may_be_stable": true, "transition_levels": [{"charges": "+2/0", "above_valence_band_eV": 0.16, "below_conduction_band_eV": 3.78}]}}}, "agreement": "The functionals r²SCAN, HSE06 and DD-RSH-CAM disagree on whether this defect can turn positive (a donor level): in r²SCAN and HSE06 it is stable at a charge of 0; in DD-RSH-CAM at +2 and 0. A level counts here however deep it is, and needn't dope the crystal. Further charges may be stable in DD-RSH-CAM. No level has a value in two of them. These results aren't independent: the hybrids start from r²SCAN's structures and spins, or from each other's, and try no other charge, and r²SCAN takes HSE06's band edges.", "formation_energy_from_the_elements_in_mid_gap": {"about": "The guest comes from its element at 0 K, and any atom that it replaces returns to its own, so no compound limits their chemical potentials. The Fermi level is in the middle of HSE06's gap, and each method has its own lowest charge there. The elements have r²SCAN's structures and magnetic orders in each method, but for weak moments and moves worth under 0.05 eV, and any change that r²SCAN found in a larger supercell is added in each. Unless it's noted otherwise, the r²SCAN and rev-vdW-DF2 values are VASP's, shifted by our DFT code's difference from it on single points in r²SCAN. The HSE06 value comes from the same code and supercells as its levels, with no dispersion forces. The rev-vdW-DF2 value comes from single points in VASP on r²SCAN's structures and spins, at each charge within 0.5 eV of the lowest in r²SCAN. HSE06's and rev-vdW-DF2's formation energies haven't been checked against measurements.", "r²SCAN": {"program": "VASP, shifted towards our DFT code", "charge": 0, "energy_eV": -1.74}, "HSE06": {"program": "our DFT code", "charge": 0, "energy_eV": -1.45, "by_charge_with_fermi_level_at_valence_band_top_eV": {"0": -1.45}}, "rev-vdW-DF2": {"program": "VASP, shifted towards our DFT code", "charge": 0, "energy_eV": -1.71}, "agreement": {"on_the_sign": "they agree", "spread_eV": 0.29, "spread_as_percent_of_the_mean_size": 18}}, "explaining_quantities": {"about": "These are for the first supercell, and the charges that came out stable, except those whose energy is only an estimate. Each functional relaxes from the last one's structure, and stops once it's predicted to gain under 8 meV more (16 in r²SCAN, after its first step), so distances may be a few hundredths of an Å off its own minimum, or still the last one's. One k-point can split bonds that should be equal, by as much as 6% for a soft centre in a narrow gap, and so a splitting of that size doesn't show a real distortion. A guest's move off its site may be false too. Orbitals are Kohn–Sham ones at the supercell's one k-point, which misses the band edges, and count from that functional's own valence-band top with no correction for the cell's charge, so they aren't transition levels. The nearest atoms needn't all be bonded.", "host_band_edges_on_r²SCAN's_structure_with_the_mean_potentials_aligned": {"r²SCAN": {"valence_band_top_eV": 0.0, "conduction_band_bottom_eV": 1.23}, "HSE06": {"valence_band_top_eV": -0.91, "conduction_band_bottom_eV": 1.63}}, "host_static_permittivity_in_r²SCAN_principal_values": [8.8, 8.8, 9.7], "r²SCAN": {"moments_and_shares": "within VASP's atomic spheres", "nearest_atoms_of_the_replaced_atom_Å": {"O": [1.97, 1.97, 1.97, 1.98]}, "by_charge": {"0": {"no_atom_moved_in_this_functional": true, "nearest_atoms_Å": {"O": [2.28, 2.28, 2.29, 2.32]}, "guest_off_its_site_Å": 0.02, "largest_move_of_a_host_atom_Å": 0.36, "the_cell's_moment_μB": 0, "highest_filled_orbital": {"eV": -0.09, "percent_on_the_guest": 0}, "lowest_empty_orbital": {"eV": 2.19, "percent_on_the_guest": 1}}}}, "HSE06": {"moments_and_shares": "Hirshfeld's and Voronoi's, in our DFT code", "nearest_atoms_of_the_replaced_atom_Å": {"O": [1.97, 1.97, 1.97, 1.98]}, "by_charge": {"0": {"nearest_atoms_Å": {"O": [2.26, 2.27, 2.27, 2.32]}, "guest_off_its_site_Å": 0.01, "largest_move_of_a_host_atom_Å": 0.35, "the_cell's_moment_μB": 0, "highest_filled_orbital": {"eV": -0.12, "percent_on_the_guest": 0}, "lowest_empty_orbital": {"eV": 3.48, "percent_on_the_guest": 1}}}}, "DD-RSH-CAM": {"moments_and_shares": "Hirshfeld's and Voronoi's, in our DFT code", "nearest_atoms_of_the_replaced_atom_Å": {"O": [1.97, 1.97, 1.97, 1.98]}, "by_charge": {"+2": {"nearest_atoms_Å": {"O": [2.26, 2.28, 2.29, 2.41]}, "guest_off_its_site_Å": 0.89, "largest_move_of_a_host_atom_Å": 1.08, "the_cell's_moment_μB": 0, "highest_filled_orbital": {"eV": -0.18, "percent_on_the_guest": 0}, "lowest_empty_orbital": {"eV": 4.57, "percent_on_the_guest": 2}}, "0": {"nearest_atoms_Å": {"O": [2.27, 2.27, 2.27, 2.31]}, "guest_off_its_site_Å": 0.02, "largest_move_of_a_host_atom_Å": 0.35, "the_cell's_moment_μB": 0, "highest_filled_orbital": {"eV": -0.13, "percent_on_the_guest": 0}, "lowest_empty_orbital": {"eV": 4.89, "percent_on_the_guest": 1}}}}}, "structure": {"host": {"relaxed_in": "r²SCAN", "relaxed_by": "our DFT code", "cell": {"a": 3.235, "c": 5.212}, "sites": [["Zn", "2b", "1/3", "2/3", 0], ["O", "2b", "1/3", "2/3", 0.3796]], "starting_structure": "a measured one from the Crystallography Open Database"}, "defect_in_r²SCAN": {"supercell_vectors_Å": [[9.706, 0.0, 0.0], [4.853, 8.406, 0.0], [0.0, 0.0, 10.423]], "the_16_nearest_atoms_from_the_guest_by_charge_Å": {"0": [["O", -1.85, -1.08, -0.77], ["O", 1.87, -1.07, -0.77], ["O", 0.01, 2.15, -0.77], ["O", -0.01, -0.01, 2.32], ["O", -0.01, -0.01, -3.18], ["Zn", -3.27, -0.02, -0.02], ["Zn", -1.63, 2.85, -0.01], ["Zn", 1.66, -2.83, -0.01], ["Zn", -1.64, -2.84, -0.01], ["Zn", 1.64, 2.85, -0.01], ["Zn", 3.29, -0.01, -0.01], ["Zn", -0.01, 1.9, 2.71], ["Zn", 1.64, -0.96, 2.71], ["Zn", -0.01, 1.92, -2.7], ["Zn", 1.66, -0.97, -2.7], ["Zn", -1.67, -0.97, 2.71]]}}}, "notes": {"on all the methods": ["Charges from +2 to −2 were calculated, in a supercell of 72 atoms whose images lie 9.7 Å apart. There, at one mean-value k-point, away from Γ, VASP relaxed 23 defect structures with PBEsol, and then, with r²SCAN, the best at each charge that the defect held. A relaxation stops, often at its first step in the second functional, once it is predicted to gain under 4 meV more in the first or 8 meV in the second (16 after its first step), and that gain is counted. One that runs out of steps may have up to 50 meV left. The size correction (after Kumagai and Oba) uses a static permittivity of 8.8 to 9.7 by axis. Of the structures in PBEsol, 4 began from random distortions, at a charge of 0. Where PBEsol left other forms near the best there, the lowest few were relaxed in r²SCAN too. That stage found no clearly lower state that is counted.", "An electron that might trap itself beside it wasn't sought.", "Only the nearest neighbours are listed, so longer bonds may be left out.", "Every value leaves out spin–orbit coupling, which in r²SCAN narrows the host's gap by 0.02 eV (2%).", "The host was relaxed with its symmetry kept. On a coarser k-mesh that both codes took, VASP's gap with the supercell's PAW files differs from our DFT code's in HSE06 by −0.058 eV (−2.3%), and in DD-RSH-CAM by −0.083 eV (−2.1%). The conduction-band bottom is set by our DFT code's gap, so depths below it from VASP's cells would change by as much against VASP's own.", "DD-RSH-CAM's share of exact exchange comes from the electronic permittivity in r²SCAN, and wasn't made self-consistent. Fitted to the screening in the random-phase approximation on r²SCAN's bands, its inverse range is 1.40 Å⁻¹.", "The search can still miss a lower structure. In 91 settled defects of a random sample, twelve further random starting structures at each charge that they held lowered the least energy at some Fermi level by over 0.1 eV in 11, in r²SCAN's first supercell. The median of those falls was 0.4 eV (17% of the gap), and the largest 1.9 eV. Counting unstable charges too, 27 of 424 states fell by over 0.1 eV. This record's values include no such further random structures.", "To scale any error here, 0.1 eV is 3.9% of this crystal's gap in HSE06. The tests and other runs of ours that the methods' notes cite mostly used earlier builds of the programs."], "on r²SCAN": ["Aligned by the mean electrostatic potential, HSE06's valence-band top lies 0.92 eV below r²SCAN's, and its conduction-band bottom 0.40 eV above r²SCAN's, whose gap is 1.23 eV with the supercell's settings. Unless it is said below, a deep level stays put while those edges move, so its depth changes by that edge's shift.", "With r²SCAN, VASP also relaxed the states that are stable or nearly so in a larger supercell, of 140 atoms whose images lie 12.4 Å apart, and corrected them likewise. That changed their energies by −0.17 eV at 0. The results include those changes, while the structures are the first cell's. Any other charge takes the change of the nearest one that was repeated. Counting from the valence-band top, the first cell alone gave no level in the gap. A still larger cell might move the formation energy by up to as much again, either way.", "The defect is neutral at every Fermi level, with no level in the gap.", "At a charge of 0, it has 4 O at 2.28 to 2.32 Å, where Zn had 4 O at 1.97 Å.", "With the Fermi level at the valence-band top, the formation energy is 2.72 eV at a charge of +2. By these runs that charge is never stable, and in a larger cell the defect may not keep it.", "O₂ is taken as no richer than at 1000 K and 1 bar, and all else is at 0 K.", "The supercell's shape and volume were held, and the strain around this Sr reaches its images, so the formation energies may be too high or too low.", "HSE06 often makes so wide a gap too narrow, by a few tenths of an eV or, in the widest, by over 2 eV, so levels may lie further from one edge or both than is given, and one just inside the true gap may be missed. The edges' error also passes into the formation energies of charged states, and of those with a shallow or localised carrier.", "The chemical potentials rest on energies at 0 K in r²SCAN, by our DFT code, of the elements, the host and any competing phases, each relaxed within its symmetry and searched for lower magnetic states in small cells. Those phases were picked from lists of known and predicted crystals by earlier calculations and learned potentials' estimates, so one may have been missed. Unmeasured cells that seem to be only the host with a little of the guest weren't counted.", "The formation energy depends only on the difference between the two chemical potentials, and other pairs may give the same."], "on HSE06": ["Our DFT code then relaxed the perfect cell and two of the defect's structures in HSE06, on the same lattice. The perfect cell's atoms moved by up to 0.01 Å, which gained 0.00 eV, and the defect's structures were given the same moves beforehand. The valence-band top and the gap of 2.54 eV are HSE06's by our DFT code for the crystal's own cell, whose atoms were relaxed likewise, but on a k-mesh and with its symmetry kept. That hardly changed the gap.", "At each structure's end our DFT code searched for a lower electronic state, with the net spin free. The atoms were held in that search, so it can miss a state that is lower only once they have moved. For the states that count it found none more than 0.03 eV lower.", "With r²SCAN, VASP also relaxed the states that are stable or nearly so in a larger supercell, of 140 atoms whose images lie 12.4 Å apart, and corrected them likewise. That changed their energies by −0.17 eV at 0. HSE06 wasn't run in that cell, and its energies at those charges are given the same changes. Any other charge takes the change of the nearest one that was repeated.", "The defect is neutral at every Fermi level, with no level found in the gap. No positive state was found to be stable in the gap. No negative state was found to be stable in the gap.", "Counting from the valence-band top, the study from r²SCAN's energies, in the same gap, has no level in the gap.", "At a charge of 0, it has 4 O at 2.26 to 2.32 Å, where Zn had 4 O at 1.97 Å.", "The defect's own relaxation in HSE06 gained 0.07 eV at +2 and 0.00 eV at 0.", "HSE06 often makes so wide a gap too narrow, by a few tenths of an eV or, in the widest, by over 2 eV, so levels may lie further from one edge or both than is given, and one just inside the true gap may be missed."], "on DD-RSH-CAM": ["Our DFT code then relaxed the perfect cell and two of the defect's structures in DD-RSH-CAM, on the same lattice. The perfect cell's atoms moved by up to 0.01 Å, which gained 0.01 eV, and the defect's structures were given the same moves beforehand. The valence-band top and the gap of 3.94 eV are DD-RSH-CAM's by our DFT code for the crystal's own cell, whose atoms were relaxed likewise, but on a k-mesh and with its symmetry kept. That hardly changed the gap. DD-RSH-CAM's share of exact exchange falls from 100% at short range to 23% at long range, which is the inverse of the crystal's electronic permittivity, and is half way between at 0.3 Å.", "At each structure's end our DFT code searched for a lower electronic state, with the net spin free. The atoms were held in that search, so it can miss a state that is lower only once they have moved. For the states that count it found none more than 0.03 eV lower.", "With r²SCAN, VASP also relaxed the states that are stable or nearly so in a larger supercell, of 140 atoms whose images lie 12.4 Å apart, and corrected them likewise. That changed their energies by −0.17 eV at 0. DD-RSH-CAM wasn't run in that cell, and its energies at those charges are given the same changes. Any other charge takes the change of the nearest one that was repeated.", "As the Fermi level rises through the gap, the defect's charge goes from +2 to 0. (+2/0) lies 0.16 eV above the valence-band top and 3.78 eV below the conduction-band bottom. It takes more than one electron at once, and there the charge +1 lies at most 0.16 eV higher (which is what a free hole adds to the charge of 0), so the size of any negative U isn't known. No negative state was found to be stable in the gap.", "Counting from the valence-band top, the study from r²SCAN's energies, in HSE06's gap of 2.5 eV, has no level in the gap.", "At a charge of 0, it has 4 O at 2.27 to 2.31 Å, where Zn had 4 O at 1.97 Å. At a charge of +2, it has 4 O at 2.26 to 2.41 Å, where Zn had 4 O at 1.97 Å, and lies 0.9 Å off the site, and 2 O atoms have moved 1.0 to 1.1 Å off their sites, and two O have formed a bond of 1.45 Å.", "The defect's own relaxation in DD-RSH-CAM gained 0.14 eV at +2 and 0.01 eV at 0.", "That near the valence-band top, and at so high a charge, (+2/0) may not lie in the gap at all, given the error of the correction for the cell's size.", "In our tests on oxides of Zn, Cd or main-group metals, DD-RSH-CAM's gap was usually wider than the measured one, in nine of them by 0.7 eV on average. So this gap may be too wide, and levels may lie nearer one edge or both than is given.", "At a charge of +2, some of the holes are in a bond between the host's own O atoms. In DD-RSH-CAM the lowest such bond that we found in the perfect crystal, calculated likewise, has its own level (+2/0) 0.16 eV above the valence-band top. To move two of the defect's holes into one far away would cost 0.20 eV at +2 (by that bond's energy in the first supercell).", "This Sr has no valence electron left to give once the defect's charge is 0, so at +2 the further holes are on the host's atoms."]}, "run_times": ["HSE06 single point, with a search for lower states, in our DFT code (72 atoms): 217 s on 8 vCPUs (AMD EPYC).", "HSE06 relaxation, with a search for lower states, in our DFT code (72 atoms): 137 s on 8 vCPUs (AMD EPYC).", "HSE06 band edges of the host in our DFT code (4 atoms): 7 s on 16 vCPUs (AMD EPYC).", "HSE06 relaxation of the host's own cell in our DFT code (4 atoms): 24 s on 8 vCPUs (Intel Xeon).", "HSE06 band edges of the host in our DFT code (4 atoms): 31 s on 8 vCPUs (Intel Xeon).", "HSE06 relaxation, with a search for lower states, in our DFT code, 2 runs (72 atoms): 14 to 17 s each on one H200.", "DD-RSH-CAM single point, with a search for lower states, in our DFT code (72 atoms): 311 s on 8 vCPUs (AMD EPYC).", "DD-RSH-CAM relaxation, with a search for lower states, in our DFT code (72 atoms): 222 s on 8 vCPUs (AMD EPYC).", "DD-RSH-CAM band edges of the host in our DFT code (4 atoms): 9 s on 16 vCPUs (AMD EPYC).", "DD-RSH-CAM relaxation of the host's own cell in our DFT code (4 atoms): 46 s on 8 vCPUs (Intel Xeon).", "DD-RSH-CAM band edges of the host in our DFT code (4 atoms): 44 s on 8 vCPUs (Intel Xeon).", "DD-RSH-CAM relaxation, with a search for lower states, in our DFT code (72 atoms): 30 s on one H200.", "DD-RSH-CAM relaxation, with a search for lower states, in our DFT code (72 atoms): 27 s on one H100.", "HSE06 single point of a reference in our DFT code, 2 runs (1 to 2 atoms): 17 to 28 s each on 8 vCPUs (AMD EPYC).", "r²SCAN single point, with a search for lower states, in our DFT code, 2 runs (72 atoms): 30 to 71 s each on 8 vCPUs (AMD EPYC, Intel Xeon).", "r²SCAN single point of a reference in our DFT code, 2 runs (1 to 2 atoms): 3 to 6 s each on 8 vCPUs (AMD EPYC)."]}